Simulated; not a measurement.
{"formula": "TiB", "space_group": "Pnma", "property": "relaxed structure and ground state", "method": {"name": "PBE", "program": "dft", "in_general": "The crystal is relaxed with density functional theory in a plane-wave PAW code, using PBE, a GGA functional, with spin. DFT starts from a learned potential's guess (PET-MAD or PET-OMat) where that lies near the starting structure, and from the starting structure too where the guess goes far. A few collinear magnetic orders are tried wherever a moment survives, and the relaxation keeps the starting symmetry unless such an order lowers it. All this is at 0 K, for perfectly ordered crystals, without zero-point energy, spin–orbit coupling, a Hubbard U or long-range dispersion forces."}, "values": {"volume_Å3_per_atom": 10.66, "density_g_per_cm3": 4.57, "formation_energy_eV_per_atom": -0.842, "band_gap_eV": 0.0, "magnetic_order": "none"}, "structure": {"cell": {"a": 6.112, "b": 3.053, "c": 4.568}, "sites": [["Ti", "4c", 0.1775, 0.25, 0.1224], ["B", "4c", 0.0299, 0.25, 0.5988]], "relaxed_in": "PBE", "starting_structure": "a measured one from the Crystallography Open Database", "before_relaxation": {"space_group": "Pnma", "cell": {"a": 6.12, "b": 3.06, "c": 4.56}, "sites": [["Ti", "4c", 0.177, 0.25, 0.123], ["B", "4c", 0.029, 0.25, 0.603]]}}, "measured": ["Measured at an unlisted temperature: a = 6.120 Å, b = 3.060 Å and c = 4.560 Å (Wyckoff, Crystal Structures, volume 1, 1963; COD 9008946). The relaxed volume is 0.2% smaller. In the measured cell, the relaxed fractional coordinates put every atom within 0.02 Å of its measured place."], "notes_on_the_results": {"notes": ["Relaxed TiB: space group Pnma, 8 atoms in the primitive cell, 10.66 Å³ per atom, 4.57 g/cm³", "Neighbours: Ti has 7 B at 2.35 to 2.56 Å and 10 Ti at 2.88 to 3.27 Å. B has 2 B at 1.81 Å (115° apart) and 7 Ti at 2.35 to 2.56 Å.", "Formation energy: −0.842 eV per atom, from hcp Ti (space group P6_3/mmc) and α-rhombohedral B (space group R-3m).", "Magnetism: no moments. No lower state came from starting with parallel spins.", "Band gap (PBE): none, so it is a metal. The density of states at the Fermi level, averaged over about 0.1 eV, is 0.50 per eV per atom."]}, "run_times": {"this_calculation": ["PBE single point, 5 runs (8 atoms): from 4 s (360 k-points, light settings) to 9 s (1,008 k-points) on 4 vCPUs (AMD EPYC), summing to 31 s.", "PBE relaxation (8 atoms, 432 k-points, 6 steps): 14 s on 4 vCPUs (AMD EPYC).", "PBE single point with band energies (8 atoms, 500 k-points, bands at 420 k-points): 8 s on 4 vCPUs (AMD EPYC).", "Together these used 3.5 vCPU-minutes."]}}